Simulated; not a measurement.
{"formula": "Zr2Co2Ir2ZnAl", "space_group": "P-4m2", "property": "a calculation that gave no result", "of": {"calculation": "magnetocrystalline anisotropy", "settings": {"functional": "r2SCAN", "self-consistent": false}}, "method": {"name": "magnetocrystalline anisotropy, for the crystal as relaxed in r²SCAN", "program": "dft"}, "notes": ["The remaining notes are on the crystal's structure and ground state.", "r²SCAN puts the magnetic metals Cr, Fe and Co too low in energy beside many of their compounds, so one that has been made can seem unstable, most of all where that element is among its competing phases.", "r²SCAN can give a metal moments that are too large, or that the real one lacks, and can choose the wrong order."], "structure": {"cell": {"a": 4.392, "c": 6.231}, "sites": [["Zr", "1a", 0, 0, 0], ["Zr", "1c", 0.5, 0.5, 0.5], ["Co", "2g", 0, 0.5, 0.2513], ["Ir", "2g", 0, 0.5, 0.744], ["Zn", "1b", 0.5, 0.5, 0], ["Al", "1d", 0, 0, 0.5]], "relaxed_in": "r²SCAN", "starting_structure": "a calculated one from the Open Quantum Materials Database"}, "ground_state": {"method": "r²SCAN", "program": "dft", "energy_above_hull_meV_per_atom": 53, "magnetic_order": "antiferromagnetic"}, "notes_on_the_results": {"notes": ["The anisotropy is not settled, since the spins' response to spin–orbit coupling comes out unstable. An unstable response may be the method's fault, or the calculated collinear order may be no minimum."]}, "run_times": {"this_calculation": ["r²SCAN single point with force-theorem magnetic anisotropy, stopped by an error, 3 runs (16 atoms, 216 k-points, spin-polarised): 1.8 to 2.7 min each on 16 vCPUs, summing to 7.2 min."]}}